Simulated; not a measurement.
{"material": "amorphous SiO₂/largely crystalline HfO₂ with an oxide layer of 75% Pb and 25% Th", "family": "dipole layers between amorphous silica and largely crystalline hafnia", "design": {"dopant": "Pb", "codopant": "Th", "share": 25}, "added_cations_1e14_per_cm2": {"Pb": 5.44, "Th": 1.81}, "method": "Learned potentials made this structure. NEP89 quenched the two films, and PET-MAD relaxed them, and then, with every mass set to 25 u, melted the middle of the stack at 5000 K, held it at 3200 K for 4.5 ps, cooled it to 1400 K in 9 ps and then to 100 K, and relaxed it. r²SCAN at 500 eV (PAW, Γ point, dipole correction) then relaxed it for up to 12 steps, towards 0.12 eV/Å. Atoms tagged 0 stayed where the potentials put them, and those tagged 2 moved as one body. The undoped stacks' and crystalline oxides' values were calculated beforehand in the DFT code, with the same PAW files. A threshold shift is the vacuum step of a blank, which is the same stack with a layer of HfO₂, less this stack's.", "check_against_measurements": "This method missed its check: for six elements, differences between mean shifts were 0.32 V off, where 0.25 was allowed and predicting no change gives 0.44. That supports a large change's direction, and not its size. The other quantities are unchecked. No measured shift was compared for Pb. No measured shift was compared for Th.", "limits": "There is no silicon channel, gate metal or fixed charge, and the layer was put at the interface by hand. The potentials have no explicit long-range electrostatics. PET-MAD's energies favour large dipoles more than r²SCAN's do, so it probably exaggerates differences between layers. The slab's free faces can set its gap. The melt's height is fixed by an assumed volume for each oxide, which the added thickness mostly repeats.", "note": "This is one small glass. Its step scatters from glass to glass by 0.6 to 1.2 V, depending on the layer, so only the mean of many is a prediction. A state's shares are as the DFT code divides it among the atoms, and another division would give other shares.", "zero_of_the_shifts": "The blank only adds HfO₂ to HfO₂, which should shift nothing, yet its vacuum step lies 0.26 ± 0.05 V from that of the stack with no layer, for an unknown cause. So the zero of these shifts is unsure by about that much, and those from the blank were mostly more negative than the measured ones.", "threshold_shift_of_all_cells_V": {"mean": -0.705, "standard_error": 0.078, "cells": 128, "mean_from_the_stack_with_no_layer": -0.44}, "r2SCAN": {"vacuum_step_hafnia_less_silica_eV": -2.361, "slab_gap_eV": 3.344, "highest_filled_state_shares": {"Si": 0.03, "O": 0.81, "Hf": 0.0, "Th": 0.0, "Pb": 0.15}, "lowest_empty_state_shares": {"Si": 0.01, "O": 0.4, "Hf": 0.31, "Th": 0.01, "Pb": 0.27}, "threshold_shift_V": 0.76, "largest_force_left_eV_per_angstrom": 0.161, "dopants": {"Pb": {"effective_coordination_number": 3.1, "oxygen_bond_angstrom": 2.314, "share_of_its_oxygens_on_Si": 0.63, "share_of_its_oxygens_on_Hf": 0.47}, "Th": {"effective_coordination_number": 6.08, "oxygen_bond_angstrom": 2.402, "share_of_its_oxygens_on_Si": 0.23, "share_of_its_oxygens_on_Hf": 0.77}}, "Si_O_Si_bridges": 41, "oxygens_on_one_Si": 14, "O_O_bonds": 0}, "structure_from_the_learned_potentials": {"cell_angstrom": [10.5, 10.5, 30.0], "elements": "Si Si Si Si O Si O O O O O O O O Si O Si O O O O Si Si O Si O Si Si O Si O Si O O Si O O Si Si O Si O O O Si O Si O O O O O O O O Si O O O Si O O O O O O Si O O O Si O O O O Hf Hf Hf O O Hf O Hf O Hf O O Hf O O Hf Hf O O Hf Hf O O Hf Hf O O O O Hf O O Hf O Hf O O Hf O O O O O O O Hf O O O O Hf Hf O O O O O Hf Hf O O O O O O O O Hf Hf Th Th O O O Pb Pb Pb Pb Pb O O O O O Pb O O", "tags": "101101010100101010011001100100000010100100011100110111110010110101011110122222222111122111122121111111221112212121212212111211212211122212122222111111111111111111", "positions_angstrom": [[4.526, 10.19, 14.928], [0.029, 0.477, 6.452], [3.338, 1.229, 12.837], [2.161, 2.07, 10.271], [0.359, 4.674, 5.813], [7.055, 2.627, 11.072], [9.82, 3.483, 7.835], [7.248, 1.064, 11.434], [0.684, 6.24, 8.022], [7.09, 8.971, 11.852], [0.181, 1.954, 5.8], [3.672, 9.9, 8.104], [0.4, 7.452, 10.215], [10.15, 7.222, 5.824], [4.568, 3.801, 9.735], [7.643, 7.976, 5.902], [10.427, 6.068, 9.461], [6.54, 6.491, 7.7], [8.519, 3.264, 5.532], [5.444, 10.221, 10.094], [9.574, 8.512, 14.307], [5.299, 6.483, 8.712], [2.772, 0.63, 7.503], [4.293, 2.493, 13.003], [6.982, 10.089, 10.72], [7.267, 3.893, 7.754], [9.726, 9.904, 8.973], [1.491, 2.548, 14.785], [4.418, 3.445, 8.203], [9.18, 8.419, 6.328], [9.658, 9.838, 5.652], [4.358, 3.107, 6.633], [4.987, 6.878, 5.621], [2.139, 1.494, 8.731], [1.266, 8.736, 10.728], [1.559, 10.446, 6.66], [3.197, 10.023, 15.963], [0.732, 6.16, 6.392], [6.57, 6.749, 6.111], [5.121, 7.916, 9.378], [3.713, 6.039, 6.284], [9.44, 8.628, 7.947], [3.912, 6.239, 7.888], [5.631, 2.791, 10.368], [4.234, 9.264, 9.519], [1.584, 8.202, 14.882], [8.556, 4.02, 8.709], [9.779, 0.637, 7.896], [4.078, 10.357, 13.391], [1.043, 8.854, 12.34], [2.232, 6.563, 5.891], [0.706, 2.278, 10.836], [5.211, 5.31, 9.867], [0.446, 6.452, 13.285], [8.272, 3.142, 10.058], [0.481, 8.007, 13.647], [7.074, 5.351, 5.461], [8.817, 5.601, 9.032], [7.237, 3.492, 12.406], [9.993, 3.36, 6.223], [0.425, 4.989, 10.569], [2.949, 1.02, 11.27], [3.708, 4.437, 5.936], [0.509, 9.93, 9.926], [3.584, 1.677, 6.544], [3.086, 3.488, 10.348], [7.146, 3.866, 6.129], [2.384, 2.601, 16.177], [2.87, 8.801, 10.368], [8.275, 9.999, 9.721], [2.355, 8.627, 16.226], [5.812, 2.971, 5.899], [4.28, 2.752, 19.902], [0.692, 6.734, 24.486], [7.696, 6.733, 24.479], [4.195, 0.114, 23.008], [5.944, 2.779, 24.109], [7.695, 0.116, 23.01], [5.944, 4.25, 22.716], [9.447, 6.778, 22.523], [9.444, 2.778, 24.116], [6.339, 1.437, 18.481], [6.038, 1.864, 20.415], [5.107, 7.078, 18.79], [7.663, 10.216, 18.096], [5.946, 6.777, 22.523], [9.445, 4.25, 22.725], [1.36, 9.599, 19.369], [1.276, 8.888, 17.438], [4.119, 5.633, 20.924], [5.573, 7.761, 16.845], [7.695, 5.364, 23.006], [7.691, 3.926, 24.536], [0.894, 5.225, 20.98], [0.695, 5.366, 23.012], [8.898, 2.142, 16.461], [2.35, 4.966, 18.919], [10.391, 3.025, 19.924], [6.596, 4.289, 17.063], [9.316, 1.289, 20.355], [6.304, 6.024, 16.24], [3.488, 7.544, 16.631], [2.441, 1.53, 22.526], [2.444, 9.502, 22.725], [8.836, 4.376, 19.561], [0.565, 0.314, 20.851], [5.139, 1.028, 15.572], [0.693, 0.116, 23.012], [5.946, 1.527, 22.526], [6.003, 6.101, 20.272], [2.441, 6.781, 22.528], [9.313, 6.315, 18.948], [4.195, 5.365, 23.007], [7.301, 3.04, 15.635], [4.196, 6.731, 24.482], [3.07, 8.514, 19.848], [9.444, 9.501, 22.72], [4.195, 3.924, 24.534], [4.647, 0.204, 20.8], [5.945, 9.499, 22.719], [5.078, 8.996, 19.898], [7.553, 0.296, 20.763], [7.915, 5.68, 20.962], [0.694, 1.484, 24.487], [9.113, 1.258, 18.368], [9.098, 7.6, 20.382], [2.444, 2.778, 24.112], [8.665, 3.876, 17.626], [7.693, 9.175, 24.536], [0.691, 9.176, 24.537], [10.445, 2.24, 15.27], [0.672, 7.871, 20.345], [2.271, 6.491, 20.311], [2.443, 8.029, 24.113], [4.195, 9.173, 24.536], [0.695, 3.927, 24.539], [7.53, 8.356, 17.202], [7.695, 1.484, 24.485], [9.295, 9.292, 19.193], [4.194, 1.482, 24.481], [2.445, 4.251, 22.723], [9.444, 1.53, 22.529], [5.945, 8.027, 24.109], [9.444, 8.028, 24.109], [2.139, 3.008, 20.314], [4.083, 1.506, 17.462], [2.003, 1.359, 13.792], [4.709, 3.684, 17.105], [5.452, 9.627, 18.096], [9.989, 3.525, 12.084], [7.736, 9.823, 13.766], [9.511, 7.534, 16.645], [2.118, 5.438, 12.313], [5.688, 3.848, 13.871], [6.909, 8.038, 20.305], [6.672, 4.672, 19.051], [8.113, 0.317, 16.301], [2.291, 0.907, 18.903], [1.535, 3.942, 13.961], [2.816, 4.939, 16.67], [5.495, 8.91, 15.139], [7.85, 2.846, 20.55]]}, "structure_after_r2SCAN": {"cell_angstrom": [10.5, 10.5, 30.0], "elements": "Si Si Si Si O Si O O O O O O O O Si O Si O O O O Si Si O Si O Si Si O Si O Si O O Si O O Si Si O Si O O O Si O Si O O O O O O O O Si O O O Si O O O O O O Si O O O Si O O O O Hf Hf Hf O O Hf O Hf O Hf O O Hf O O Hf Hf O O Hf Hf O O Hf Hf O O O O Hf O O Hf O Hf O O Hf O O O O O O O Hf O O O O Hf Hf O O O O O Hf Hf O O O O O O O O Hf Hf Th Th O O O Pb Pb Pb Pb Pb O O O O O Pb O O", "tags": "101101010100101010011001100100000010100100011100110111110010110101011110122222222111122111122121111111221112212121212212111211212211122212122222111111111111111111", "positions_angstrom": [[5.03, 10.636, 14.686], [0.029, 0.477, 6.452], [3.54, 1.385, 12.671], [2.183, 2.101, 10.239], [0.359, 4.674, 5.813], [7.096, 2.669, 11.056], [9.82, 3.483, 7.835], [7.284, 1.106, 11.408], [0.684, 6.24, 8.022], [7.193, 9.095, 11.993], [0.181, 1.954, 5.8], [3.672, 9.9, 8.104], [0.402, 7.475, 10.227], [10.15, 7.222, 5.824], [4.592, 3.805, 9.725], [7.643, 7.976, 5.902], [10.421, 6.087, 9.45], [6.54, 6.491, 7.7], [8.519, 3.264, 5.532], [5.481, 10.194, 10.13], [9.896, 8.67, 14.306], [5.299, 6.483, 8.712], [2.772, 0.63, 7.503], [4.357, 2.749, 12.742], [7.012, 10.102, 10.767], [7.267, 3.893, 7.754], [9.726, 9.904, 8.973], [1.865, 2.803, 14.56], [4.418, 3.445, 8.203], [9.18, 8.419, 6.328], [9.658, 9.838, 5.652], [4.358, 3.107, 6.633], [4.987, 6.878, 5.621], [2.139, 1.494, 8.731], [1.307, 8.77, 10.66], [1.559, 10.446, 6.66], [3.775, 10.429, 15.79], [0.732, 6.16, 6.392], [6.57, 6.749, 6.111], [5.148, 7.923, 9.365], [3.713, 6.039, 6.284], [9.44, 8.628, 7.947], [3.912, 6.239, 7.888], [5.695, 2.81, 10.307], [4.267, 9.271, 9.507], [2.012, 8.683, 14.725], [8.556, 4.02, 8.709], [9.779, 0.637, 7.896], [4.455, 10.616, 13.19], [1.131, 9.02, 12.251], [2.232, 6.563, 5.891], [0.743, 2.273, 10.852], [5.209, 5.322, 9.873], [0.91, 6.656, 13.441], [8.321, 3.162, 10.063], [0.836, 8.234, 13.651], [7.074, 5.351, 5.461], [8.817, 5.601, 9.032], [7.287, 3.511, 12.396], [9.993, 3.36, 6.223], [0.473, 5.034, 10.56], [3.044, 1.05, 11.167], [3.708, 4.437, 5.936], [0.556, 9.947, 9.852], [3.584, 1.677, 6.544], [3.091, 3.523, 10.314], [7.146, 3.866, 6.129], [2.864, 3.025, 15.854], [2.907, 8.778, 10.327], [8.306, 9.975, 9.766], [2.873, 9.054, 16.022], [5.812, 2.971, 5.899], [4.752, 3.277, 19.648], [1.209, 7.32, 24.229], [8.212, 7.319, 24.222], [4.712, 0.7, 22.752], [6.461, 3.365, 23.852], [8.211, 0.702, 22.753], [6.461, 4.836, 22.459], [9.963, 7.364, 22.266], [9.96, 3.365, 23.859], [6.804, 1.96, 18.228], [6.534, 2.425, 20.148], [5.608, 7.601, 18.531], [8.173, 10.671, 17.877], [6.462, 7.363, 22.266], [9.962, 4.836, 22.468], [1.831, 10.119, 19.126], [1.897, 9.339, 17.286], [4.629, 6.214, 20.672], [6.105, 8.262, 16.623], [8.212, 5.95, 22.749], [8.207, 4.513, 24.279], [1.408, 5.768, 20.727], [1.212, 5.952, 22.755], [9.274, 2.613, 16.262], [2.841, 5.494, 18.646], [10.885, 3.549, 19.637], [7.031, 4.793, 16.842], [9.818, 1.798, 20.097], [7.0, 6.564, 16.01], [4.035, 7.942, 16.311], [2.958, 2.116, 22.27], [2.96, 10.088, 22.468], [9.344, 4.908, 19.317], [1.134, 0.951, 20.611], [5.548, 1.585, 15.188], [1.209, 0.703, 22.755], [6.463, 2.113, 22.269], [6.51, 6.654, 20.019], [2.957, 7.367, 22.271], [9.846, 6.846, 18.71], [4.711, 5.951, 22.75], [7.687, 3.528, 15.466], [4.713, 7.317, 24.225], [3.577, 9.044, 19.616], [9.96, 10.087, 22.463], [4.712, 4.51, 24.278], [5.162, 0.75, 20.544], [6.462, 10.085, 22.462], [5.562, 9.541, 19.648], [8.044, 0.855, 20.537], [8.428, 6.24, 20.71], [1.21, 2.07, 24.23], [9.558, 1.77, 18.119], [9.632, 8.144, 20.133], [2.961, 3.364, 23.855], [9.12, 4.409, 17.39], [8.21, 9.761, 24.28], [1.208, 9.762, 24.28], [10.853, 2.575, 15.15], [1.188, 8.408, 20.139], [2.784, 7.021, 20.027], [2.96, 8.615, 23.856], [4.712, 9.76, 24.279], [1.211, 4.513, 24.282], [8.068, 8.8, 17.06], [8.211, 2.07, 24.229], [9.871, 9.927, 19.089], [4.71, 2.068, 24.224], [2.961, 4.837, 22.466], [9.96, 2.116, 22.272], [6.461, 8.613, 23.852], [9.96, 8.614, 23.852], [2.608, 3.482, 20.075], [4.563, 2.008, 17.19], [2.279, 1.464, 13.724], [5.122, 4.242, 16.862], [5.957, 10.137, 17.839], [10.109, 3.582, 12.099], [8.263, 10.21, 13.582], [9.527, 7.341, 16.17], [2.31, 5.627, 12.058], [5.746, 3.949, 13.821], [7.409, 8.594, 20.028], [7.149, 5.188, 18.835], [8.457, 0.806, 16.079], [2.793, 1.449, 18.602], [1.772, 4.054, 13.554], [3.18, 5.437, 16.406], [6.119, 9.466, 14.956], [8.362, 3.379, 20.292]]}, "run_times": ["melt and quench of 2 cells with the learned potential PET-MAD, 64 runs (162 atoms): 2,107 to 6,017 s each on 4 vCPUs (AMD EPYC, Intel Xeon).", "r²SCAN relaxation, 128 runs (162 atoms): 150 to 1,161 s each on 16 vCPUs (AMD EPYC, Intel Xeon).", "HSE06 single point, 4 runs (162 atoms): 513 to 1,019 s each on 16 vCPUs (AMD EPYC, Intel Xeon)."]}